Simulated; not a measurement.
{"material": "amorphous B₀.₈Ge₀.₂O₁.₃₇N₀.₁₅ on InGaAs₂", "family": "amorphous insulators on silicon, germanium and other cubic channels", "design": {"channel": "InGaAs2", "host": "B", "guest": "Ge", "share": 0.2, "nitrogen": 0.1}, "what": "one cell of amorphous B₀.₈Ge₀.₂O₁.₃₇N₀.₁₅", "formula": "B40Ge10N8O68", "method": "Quenched from the melt with the learned potential PET-MAD, which also gave the vibrations, and relaxed with its cell in r²SCAN (our DFT code). The gap with vibrations is from one snapshot, so its difference from the gap at rest is noisy. A gap is at Γ. It passes over one filled level for every 20 anions, and up to as many empty ones that are spread over fewer than ten atoms. The optical permittivity is from r²SCAN in VASP.", "check_against_measurements": {"summary": "This method failed its check, against internal photoemission from one group on 12 channels and photoemission from seven groups on silicon. Between channels, a change in the insulator's conduction edge over the channel's valence edge was 0.68 eV off (root mean square), where 0.5 was allowed and predicting no change gives 0.70. A change of insulator was 0.69 eV off for electrons, against 0.64, and 0.87 for holes, against 0.92. Without silica, both were about twice as far off as predicting no change. Against internal photoemission, the conduction edges of insulators other than silica lay 0.5 eV too low on silicon, on average, and 0.5 eV too high on germanium. Barriers for holes were 0.7 eV too high on average, and Al₂O₃'s and HfO₂'s on silicon 0.9 to 2.3 eV too high. Nine of the alloy channels weren't compared, SiGe among them. The channel's gap, which the barrier for electrons subtracts, is unchecked, as are the density, the permittivity and the bonds.", "properties": {}}, "caveats": ["By our own rule, a cell is partly crystallised if its cations' strongest Bragg peak is over half a perfect crystal's. Glassy ones have 0.15 to 0.4 of it, and some lie between.", "The hybrid's gaps of these glasses can miss those of real films by about 2 eV either way. Silica's is 9.9 eV against a measured 8.9 (Afanas'ev and Stesmans, 2000)."], "quench_ps": 14.7, "partly_crystallised": false, "density_g_cm3": 2.197, "optical_permittivity_zz": 2.278, "gap_ev": {"r2scan": 5.296, "hse06": 6.327, "dielectric_dependent_pbe0": 8.902, "dielectric_dependent_pbe0_with_vibrations": 8.457}, "cations": {"B": {"anions_around": 3.0, "median_bond_angstrom": 1.37}, "Ge": {"anions_around": 4.0, "median_bond_angstrom": 1.751}}, "largest_force_left_ev_angstrom": 0.021, "structure_from_learned_potential": {"lattice_angstrom": [[11.985, 0.0, 0.0], [0.0, 11.985, 0.0], [0.0, 0.0, 11.985]], "sites_fractional": [["B", 0.5525, 0.6289, 0.3496], ["B", 0.7547, 0.4232, 0.6556], ["O", 0.5591, 0.1805, 0.9768], ["O", 0.6648, 0.4897, 0.679], ["B", 0.8068, 0.3921, 0.0796], ["B", 0.22, 0.7321, 0.0775], ["O", 0.6411, 0.9463, 0.5198], ["B", 0.8038, 0.6077, 0.075], ["Ge", 0.773, 0.9879, 0.5666], ["O", 0.533, 0.5209, 0.3165], ["O", 0.2063, 0.0596, 0.5548], ["N", 0.2484, 0.6379, 0.763], ["B", 0.0965, 0.1219, 0.114], ["O", 0.3587, 0.8019, 0.3411], ["B", 0.4017, 0.4244, 0.9846], ["O", 0.182, 0.1706, 0.1735], ["B", 0.2079, 0.1335, 0.9456], ["O", 0.1706, 0.8365, 0.283], ["B", 0.8043, 0.9875, 0.8078], ["O", 0.8955, 0.0431, 0.8489], ["O", 0.1463, 0.3073, 0.5052], ["O", 0.5592, 0.0092, 0.6885], ["B", 0.4844, 0.4372, 0.3778], ["O", 0.3928, 0.4553, 0.8692], ["N", 0.8626, 0.9224, 0.4661], ["O", 0.025, 0.543, 0.7503], ["O", 0.7701, 0.1336, 0.564], ["Ge", 0.3804, 0.6117, 0.8128], ["B", 0.7702, 0.642, 0.8701], ["O", 0.1318, 0.7005, 0.1445], ["O", 0.7393, 0.3165, 0.6186], ["B", 0.0048, 0.4223, 0.0514], ["O", 0.4872, 0.0075, 0.9124], ["O", 0.3375, 0.1343, 0.6751], ["O", 0.3339, 0.3401, 0.5447], ["B", 0.2816, 0.042, 0.6381], ["B", 0.4119, 0.728, 0.0339], ["O", 0.2821, 0.5899, 0.423], ["O", 0.1139, 0.3857, 0.0618], ["B", 0.2815, 0.1935, 0.125], ["O", 0.9626, 0.2342, 0.3645], ["N", 0.4664, 0.4159, 0.6864], ["B", 0.3119, 0.1811, 0.774], ["B", 0.5179, 0.0764, 0.9993], ["B", 0.4062, 0.3762, 0.7813], ["O", 0.8605, 0.676, 0.1471], ["O", 0.1249, 0.5891, 0.5497], ["B", 0.9918, 0.5162, 0.3704], ["O", 0.5735, 0.893, 0.2616], ["B", 0.9123, 0.53, 0.745], ["O", 0.9843, 0.5259, 0.0076], ["B", 0.6443, 0.8082, 0.2904], ["O", 0.5068, 0.0428, 0.1071], ["O", 0.7315, 0.3094, 0.0584], ["N", 0.1046, 0.0959, 0.9957], ["O", 0.3635, 0.2761, 0.8086], ["Ge", 0.158, 0.5498, 0.6883], ["O", 0.5047, 0.3998, 0.02], ["B", 0.552, 0.9534, 0.5886], ["O", 0.91, 0.9513, 0.0614], ["B", 0.3612, 0.8677, 0.6027], ["O", 0.7597, 0.6576, 0.982], ["O", 0.6997, 0.6998, 0.8006], ["O", 0.5583, 0.2772, 0.2105], ["B", 0.918, 0.0066, 0.1604], ["B", 0.8146, 0.2337, 0.5927], ["O", 0.1769, 0.5547, 0.9781], ["B", 0.5549, 0.5051, 0.7018], ["B", 0.4313, 0.3919, 0.5728], ["O", 0.3065, 0.937, 0.6746], ["O", 0.3156, 0.7689, 0.5713], ["O", 0.7107, 0.9732, 0.8735], ["O", 0.5347, 0.8078, 0.7872], ["O", 0.4584, 0.8997, 0.5522], ["O", 0.2004, 0.7967, 0.9855], ["O", 0.5053, 0.6689, 0.4476], ["N", 0.5201, 0.6104, 0.748], ["O", 0.9174, 0.3576, 0.0804], ["O", 0.3075, 0.4227, 0.0469], ["O", 0.0538, 0.8836, 0.8828], ["O", 0.8031, 0.9453, 0.7016], ["O", 0.3683, 0.2314, 0.1848], ["Ge", 0.5777, 0.945, 0.8182], ["B", 0.4476, 0.2886, 0.2406], ["O", 0.3256, 0.7075, 0.1089], ["Ge", 0.589, 0.2892, 0.0693], ["B", 0.0991, 0.7605, 0.2364], ["B", 0.0992, 0.7919, 0.9303], ["O", 0.0403, 0.6946, 0.9285], ["O", 0.9531, 0.4416, 0.4463], ["O", 0.0446, 0.931, 0.5818], ["Ge", 0.9783, 0.096, 0.3221], ["Ge", 0.3654, 0.7059, 0.4502], ["O", 0.9165, 0.5618, 0.2978], ["O", 0.8614, 0.4626, 0.6683], ["O", 0.3283, 0.9276, 0.1981], ["O", 0.103, 0.5448, 0.3601], ["O", 0.2929, 0.1739, 0.0121], ["O", 0.8512, 0.5761, 0.8293], ["O", 0.7496, 0.8315, 0.3241], ["O", 0.4229, 0.6636, 0.9431], ["O", 0.9285, 0.2511, 0.5932], ["B", 0.8218, 0.9169, 0.3473], ["B", 0.9234, 0.6595, 0.2396], ["O", 0.1989, 0.407, 0.6731], ["N", 0.8658, 0.996, 0.2708], ["Ge", 0.9939, 0.9996, 0.9471], ["N", 0.0529, 0.012, 0.4191], ["B", 0.1132, 0.0061, 0.5233], ["O", 0.9946, 0.7438, 0.277], ["B", 0.9774, 0.944, 0.4862], ["B", 0.2245, 0.3519, 0.5761], ["B", 0.2839, 0.8534, 0.2739], ["B", 0.1705, 0.5746, 0.4475], ["N", 0.0015, 0.0925, 0.1741], ["O", 0.6143, 0.6966, 0.2832], ["O", 0.2265, 0.1325, 0.8334], ["O", 0.4223, 0.3563, 0.3271], ["O", 0.4877, 0.8093, 0.0575], ["B", 0.0677, 0.5933, 0.9687], ["O", 0.7751, 0.4989, 0.0976], ["Ge", 0.4711, 0.9124, 0.1609], ["O", 0.4983, 0.4352, 0.4911], ["B", 0.1991, 0.4547, 0.0286], ["B", 0.5889, 0.7062, 0.7808], ["Ge", 0.0023, 0.3098, 0.4827]]}, "structure_after_r2scan": {"lattice_angstrom": [[11.578, -0.144, -0.098], [-0.144, 12.224, -0.216], [-0.098, -0.216, 12.604]], "sites_fractional": [["B", 0.5454, 0.6413, 0.3775], ["B", 0.7533, 0.4229, 0.6467], ["O", 0.5576, 0.1566, 0.9841], ["O", 0.6693, 0.4956, 0.6704], ["B", 0.8127, 0.3725, 0.066], ["B", 0.2185, 0.7211, 0.0898], ["O", 0.6443, 0.9287, 0.5393], ["B", 0.795, 0.5816, 0.0756], ["Ge", 0.7748, 0.9985, 0.569], ["O", 0.5401, 0.534, 0.3404], ["O", 0.2479, 0.0592, 0.5158], ["N", 0.2554, 0.6397, 0.7546], ["B", 0.1088, 0.1248, 0.1106], ["O", 0.3523, 0.7932, 0.3498], ["B", 0.4134, 0.4205, 0.9652], ["O", 0.1973, 0.1786, 0.1668], ["B", 0.2176, 0.1375, 0.948], ["O", 0.1596, 0.8246, 0.2911], ["B", 0.8281, 0.99, 0.7969], ["O", 0.922, 0.042, 0.8459], ["O", 0.1301, 0.3203, 0.5051], ["O", 0.5596, 0.9958, 0.7007], ["B", 0.4979, 0.4423, 0.388], ["O", 0.3967, 0.4577, 0.8592], ["N", 0.8653, 0.9693, 0.4571], ["O", 0.0269, 0.5349, 0.768], ["O", 0.7337, 0.1356, 0.583], ["Ge", 0.3844, 0.6111, 0.8155], ["B", 0.7718, 0.6171, 0.8789], ["O", 0.132, 0.6867, 0.1557], ["O", 0.7257, 0.3237, 0.5998], ["B", 0.0142, 0.4168, 0.0442], ["O", 0.5056, 0.9771, 0.9237], ["O", 0.3016, 0.156, 0.6701], ["O", 0.327, 0.3481, 0.5386], ["B", 0.2829, 0.057, 0.6213], ["B", 0.4141, 0.7187, 0.0358], ["O", 0.2587, 0.5965, 0.4456], ["O", 0.1285, 0.3883, 0.0527], ["B", 0.2947, 0.2105, 0.1172], ["O", 0.9654, 0.2484, 0.3472], ["N", 0.4652, 0.4165, 0.6818], ["B", 0.2994, 0.1888, 0.7736], ["B", 0.5187, 0.0536, 0.0057], ["B", 0.4049, 0.3792, 0.7723], ["O", 0.8435, 0.654, 0.1495], ["O", 0.0994, 0.5815, 0.567], ["B", 0.959, 0.5198, 0.3804], ["O", 0.5694, 0.8985, 0.2656], ["B", 0.9119, 0.5115, 0.7556], ["O", 0.9867, 0.5172, 0.0075], ["B", 0.6399, 0.8218, 0.3077], ["O", 0.4892, 0.0292, 0.1071], ["O", 0.7395, 0.289, 0.0338], ["N", 0.1178, 0.0922, 0.9996], ["O", 0.3599, 0.2823, 0.8032], ["Ge", 0.1547, 0.548, 0.6933], ["O", 0.5172, 0.3791, 0.9851], ["B", 0.5533, 0.938, 0.6049], ["O", 0.9088, 0.9583, 0.0603], ["B", 0.3447, 0.8781, 0.6034], ["O", 0.7535, 0.6259, 0.9848], ["O", 0.7164, 0.6893, 0.8152], ["O", 0.5793, 0.3017, 0.1908], ["B", 0.9211, 0.0143, 0.1558], ["B", 0.7912, 0.2333, 0.5802], ["O", 0.1826, 0.5537, 0.9698], ["B", 0.5573, 0.5051, 0.7007], ["B", 0.4306, 0.395, 0.5709], ["O", 0.3025, 0.9604, 0.6672], ["O", 0.2806, 0.7908, 0.5649], ["O", 0.7346, 0.9651, 0.8587], ["O", 0.552, 0.7978, 0.7871], ["O", 0.4551, 0.8853, 0.5675], ["O", 0.1938, 0.7923, 0.011], ["O", 0.4871, 0.6708, 0.469], ["N", 0.5281, 0.6044, 0.7562], ["O", 0.9285, 0.3465, 0.0689], ["O", 0.3253, 0.4325, 0.0328], ["O", 0.0514, 0.8723, 0.9016], ["O", 0.8315, 0.9631, 0.691], ["O", 0.3825, 0.2606, 0.1719], ["Ge", 0.5922, 0.9338, 0.8203], ["B", 0.47, 0.3074, 0.2313], ["O", 0.328, 0.6889, 0.1055], ["Ge", 0.5918, 0.2784, 0.0539], ["B", 0.0898, 0.747, 0.2402], ["B", 0.0946, 0.7846, 0.9493], ["O", 0.0361, 0.6863, 0.9374], ["O", 0.919, 0.4404, 0.445], ["O", 0.0574, 0.984, 0.5638], ["Ge", 0.9878, 0.1124, 0.307], ["Ge", 0.3456, 0.7139, 0.4627], ["O", 0.8839, 0.5607, 0.3076], ["O", 0.8672, 0.449, 0.6716], ["O", 0.3216, 0.9062, 0.2066], ["O", 0.0723, 0.5557, 0.3822], ["O", 0.3031, 0.1907, 0.0091], ["O", 0.8421, 0.5406, 0.8377], ["O", 0.7507, 0.8529, 0.3332], ["O", 0.4272, 0.6663, 0.9412], ["O", 0.9074, 0.2377, 0.5595], ["B", 0.8233, 0.9426, 0.3444], ["B", 0.9025, 0.6469, 0.243], ["O", 0.1969, 0.4091, 0.6707], ["N", 0.8708, 0.0078, 0.2632], ["Ge", 0.0012, 0.9961, 0.9533], ["N", 0.0668, 0.0363, 0.3999], ["B", 0.1373, 0.032, 0.4939], ["O", 0.9805, 0.7298, 0.2731], ["B", 0.9848, 0.9904, 0.4744], ["B", 0.2163, 0.3592, 0.5736], ["B", 0.2772, 0.8409, 0.2834], ["B", 0.1439, 0.5789, 0.4682], ["N", 0.0093, 0.1002, 0.167], ["O", 0.6067, 0.7148, 0.3211], ["O", 0.2311, 0.1319, 0.8405], ["O", 0.4529, 0.3564, 0.3275], ["O", 0.4915, 0.7992, 0.069], ["B", 0.0681, 0.5864, 0.9671], ["O", 0.7743, 0.4731, 0.094], ["Ge", 0.4663, 0.9026, 0.1651], ["O", 0.5026, 0.4363, 0.4963], ["B", 0.2121, 0.4591, 0.0179], ["B", 0.6037, 0.6977, 0.7874], ["Ge", 0.9841, 0.3166, 0.4706]]}, "run_times": ["r²SCAN and HSE06 on the channel's crystal in our DFT code (8 atoms): 279 s on 16 vCPUs (AMD EPYC).", "melt, quench and vibrations of the glass with PET-MAD, 6 runs (126 atoms): 2,555 to 2,864 s each on 4 vCPUs (AMD EPYC).", "r²SCAN relaxation of the glass in our DFT code, 6 runs (126 atoms): 350 to 715 s each on 16 vCPUs (AMD EPYC, Intel Xeon).", "levels of the glass in our DFT code, once with HSE06 and twice with dielectric-dependent PBE0, 6 runs (126 atoms): 288 to 702 s each on 16 vCPUs (AMD EPYC, Intel Xeon).", "melt and quench of the insulator on the channel with PET-MAD, 10 runs (276 atoms): 742 to 2,547 s each on 16 vCPUs (AMD EPYC, Intel Xeon).", "r²SCAN relaxation of the stack in our DFT code, 10 runs (276 atoms): 318 to 1,086 s each on 16 vCPUs (AMD EPYC, Intel Xeon)."]}